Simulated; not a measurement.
{"formula": "Cu3VS4", "space_group": "P-43m", "property": "surface energy and band edges", "of": {"face": "(1 0 0)", "termination": "half a plane of Cu, with 2 S at 1.42 Å beneath it as cut"}, "method": {"name": "r²SCAN on a slab, with HSE06 for the band edges that are marked so", "program": "dft", "known_error": "In our tests on ten faces, ionisation energies were on average 0.4 eV off in HSE06 and 0.8 in r²SCAN, and up to 1.1 and 1.7 too low (MgO), and seven faces' affinities 0.3 and 0.4 eV off on average, and up to 0.9 and 1.2; the surface energy is untested."}, "notes": ["The band edges are the crystal's own, and leave out the face's states in the gap.", "The cut leaves half of one plane on each side, and a face that ends in a whole plane can have very different values.", "The cut breaks 6.9 Cu–S (2.29 Å) bonds per nm², besides 3.5 Cu–V (2.69 Å) contacts, for the two new faces together.", "The slab is bare and stoichiometric. A learned potential (PET-OMat) chose its cut and starting positions, from which r²SCAN relaxed it, with its middle held. A reconstruction may have been missed.", "The remaining notes are on the crystal's structure and ground state.", "r²SCAN puts Cu's and Ag's filled d levels too high, so such a compound's gap is typically 0.6 to 1.1 eV too narrow, and can close."], "structure": {"cell": {"a": 5.375}, "sites": [["Cu", "3c", 0, 0.5, 0.5], ["V", "1b", 0.5, 0.5, 0.5], ["S", "4e", 0.2632, 0.2632, 0.2632]], "relaxed_in": "r²SCAN", "starting_structure": "a measured one from the Crystallography Open Database", "slab": {"atoms": 64, "thickness_A": 21.5, "surface_cell": {"a": 7.6, "b": 7.6, "gamma": 90.0}}}, "values": {"surface_energy_J_per_m2": 0.57, "ionisation_energy_eV": 4.53, "electron_affinity_eV": 3.34, "ionisation_energy_hse06_eV": 4.99, "electron_affinity_hse06_eV": 2.95, "gap_at_face_eV": 0.94, "empty_surface_states_below_conduction_bottom_eV": 0.25, "tensile_surface_stress_averaged_over_directions_N_per_m": 0.0, "outer_atoms_move_out_from_slab_middle_A": {"Cu": -0.26}}, "ground_state": {"method": "r²SCAN", "program": "dft", "energy_above_hull_meV_per_atom": 0, "magnetic_order": "none"}, "run_times": {"this_property": ["The learned potential PET-OMat, first guess at the structure, which DFT may not use (8 atoms): 10 s on 4 vCPUs (AMD EPYC).", "The learned potential PET-OMat, screening and relaxations of candidate slabs, 3 runs (at most 128 atoms): from 46 s (1 face) to 3.6 min (8 faces) on 16 vCPUs, summing to 5.6 min.", "r²SCAN single point, 13 runs: from 7 s (8 atoms, 80 k-points) to 82 s (48 atoms, 16 k-points, cell with vacuum) on 4 vCPUs, summing to 7.7 min.", "r²SCAN single point, 6 runs (cell with vacuum): from 32 s (32 atoms, 64 k-points) to 1.8 min (32 atoms, 121 k-points) on 16 vCPUs (Intel Xeon), summing to 6.4 min.", "r²SCAN relaxation in a fixed cell (48 atoms, 9 k-points, cell with vacuum, 5 steps): 51 s on 4 vCPUs (Intel Xeon 6975P-C).", "r²SCAN relaxation in a fixed cell, 6 runs (cell with vacuum): from 18 s (40 atoms, 9 k-points, 4 steps) to 70 s (48 atoms, 25 k-points, 4 steps) on 16 vCPUs, summing to 3.6 min.", "r²SCAN single point with band energies, 3 runs (cell with vacuum): from 45 s (48 atoms, 64 k-points, bands at 7 k-points) to 1.9 min (40 atoms, 12 k-points, bands at 29 k-points) on 16 vCPUs, summing to 3.8 min.", "r²SCAN single point with band energies, 2 runs (8 atoms, bands at 1 k-point): 5 s (5×5×5 k-mesh) and 5 s (54 k-points) on 4 vCPUs (Intel Xeon).", "HSE06 single point with band energies (8 atoms, 5×5×5 k-mesh, bands at 4 k-points): 28 s on 16 vCPUs (Intel Xeon).", "HSE06 single point, 3 runs (cell with vacuum): from 70 s (32 atoms, 9 k-points) to 5.0 min (48 atoms, 9 k-points) on 16 vCPUs, summing to 7.5 min.", "Together these used 7.9 vCPU-hours.", "These runs were for 4 cuts of its faces together."]}}